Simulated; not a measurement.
{"formula": "Sr2CoC4", "space_group": "P-1", "property": "orbital make-up of the electronic states", "method": {"name": "r²SCAN, with Löwdin's projections of the states", "program": "our DFT code", "known_error": "In our tests on 61 crystals, our DFT code and VASP agreed within 0.05 eV on a centre and 1 point on a share nine times in ten, but another choice of orbitals often changes a share by 10 to 60% of itself, and typically moves a centre by 0.1 eV, or by 0.3 for an early metal's d and 0.7 for a metal's p."}, "notes": ["Our DFT code projects the states on free atoms' orbitals, made orthogonal by Löwdin's method, and our own script averages over energy, so counts and shares are approximate.", "A shell's centre is the mean energy of the middle 80% of its filled states, over all its element's atoms, and its marks are the means around their 10% and 90% points. Its count includes its share of the bonds, so a formally empty shell has one too.", "Energies are from the valence-band top, and states are counted down to −12 eV, or −17 for C 2p. A shell may have gaps between its marks, so its centre is a mean and needn't be a level. Weight in a distant band can pull a mark far out, and the centre too.", "The shares of the highest filled and the lowest empty state are means over any states that are degenerate with them. Those within 0.3 eV can differ, since a flatter band nearby can outweigh that state.", "The rest of the states lies in shells that aren't named, such as most elements' outer s, or in no orbital, as between the atoms. Most metals' empty p shells aren't projected on, so their neighbours' counts and shares take in part of that weight.", "The empty d shell of Sr is projected on for the shares, and not for the counts.", "The d shell of Sr is wide enough to take in part of the neighbours' states, so its weight in the filled states can be too high.", "The remaining notes are on the crystal's structure and ground state.", "r²SCAN puts the magnetic metals Cr, Fe and Co too low in energy beside many of their compounds, so one that has been made can seem unstable, most of all where that element is among its competing phases.", "In an intermetallic compound, boride, carbide or silicide of a transition metal, the gap in r²SCAN can be too wide as well as too narrow.", "r²SCAN can choose the wrong magnetic order, or give one to a crystal that really has none."], "structure": {"cell": {"a": 5.365, "b": 7.059, "c": 7.276, "alpha": 64.21, "beta": 68.86, "gamma": 70.33}, "sites": [["Sr", "2i", 0.143, 0.1865, 0.0351], ["Sr", "2i", 0.3438, 0.4781, 0.3166], ["Co", "2i", 0.2477, 0.0034, 0.4966], ["C", "2i", 0.0392, 0.7614, 0.5758], ["C", "2i", 0.141, 0.5678, 0.6882], ["C", "2i", 0.3671, 0.814, 0.9392], ["C", "2i", 0.4441, 0.9222, 0.7413]], "relaxed_in": "r²SCAN", "starting_structure": "a calculated one from the Alexandria database"}, "values": {"filled_shells": {"Co 3d": {"electrons_per_atom": 7.8, "centre_eV": -1.58, "lower_mark_eV": -4.7, "upper_mark_eV": -0.4}, "C 2p": {"electrons_per_atom": 3.4, "centre_eV": -4.3, "lower_mark_eV": -9.1, "upper_mark_eV": -1.4}}, "shares_within_0.3_eV_of_the_valence_band_top_percent": {"Co 3d": 52, "C 2p": 26, "Sr 4d": 14, "the rest": 8}, "shares_within_0.3_eV_of_the_conduction_band_bottom_percent": {"C 2p": 36, "Sr 4d": 29, "Co 3d": 28, "the rest": 7}, "shares_of_the_highest_filled_state_percent": {"Co 3d": 57, "C 2p": 24, "Sr 4d": 10, "the rest": 9}, "shares_of_the_lowest_empty_state_percent": {"C 2p": 42, "Sr 4d": 28, "Co 3d": 22, "the rest": 8}}, "ground_state": {"method": "r²SCAN", "program": "our DFT code", "energy_above_hull_meV_per_atom": 106, "magnetic_order": "antiferromagnetic"}, "notes_on_the_results": {"notes": ["The remaining notes are on the crystal's structure and ground state.", "The crystal's relaxation began in space group Ibam with 14 atoms in the primitive cell, and didn't keep that symmetry."]}, "run_times": {"this_property": ["Our DFT code, r²SCAN single point with density of states, 2 runs (28 atoms, 100 k-points, 448-point k-mesh for the density of states, spin-polarised): 2.9 to 4.5 min each on 16 vCPUs.", "Of these, the runs added for the analysis of the shells (methods run: r²SCAN) used 72 vCPU-minutes.", "Of these, the runs added for the analysis of the band edges (methods run: r²SCAN) used 47 vCPU-minutes.", "A calculation may also rest on runs that weren't added for it."]}}